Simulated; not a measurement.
{"formula": "Y2MnPt7P3", "space_group": "I-4m2", "property": "relaxed structure and formation energy", "method": {"name": "r²SCAN", "program": "our DFT code", "known_error": "On magnetic metals in our tests, it missed measured formation enthalpies by 0.08 eV per atom and volumes by 2% on average. Its competing phases and elements may have used any of our builds. Put on one zero, their energies agreed within 0.13 meV per atom in nine of ten, but about one magnetic run in fifty ended in another state."}, "notes": ["A learned potential took the relaxation's first steps, and DFT finished it. No distortion of lower symmetry was looked for, except any that an order of spins or orbitals brings, so the crystal may be unstable against one.", "The values with spin–orbit coupling rest on a further run, with no atom moved and the spins started along c. All the others leave it out. In our tests on six compounds, our DFT code and VASP differed by 0.01 eV per atom on average in the coupling's effect on the formation energy.", "The hull is built from a list of measured and predicted phases of these elements, in the same method. Most of those were relaxed by a learned potential and then loosely by DFT, which in a few left the potential's cell as it was.", "In our tests the cohesive energies of 22 transition metals missed by 0.4 eV per atom on average, and a compound carries its elements' errors in proportion.", "The states at the Fermi level are averaged over about 0.1 eV.", "A label such as Pt1 counts that element's sites, in the structure's order.", "Our list of phases has no other structure of this formula, so none was compared.", "r²SCAN can give a metal moments that are too large, or that the real one lacks, and can choose the wrong order."], "values": {"formation_energy_eV_per_atom": -1.066, "energy_above_hull_meV_per_atom": 0, "cohesive_energy_eV_per_atom": 5.79, "band_gap_eV": 0.0, "states_at_fermi_level_per_eV_per_atom": 0.36, "unenhanced_sommerfeld_coefficient_mJ_per_K2_per_mol_of_atoms": 0.85, "density_g_per_cm3": 12.85, "volume_Å3_per_atom": 16.81, "magnetic_order": "antiferromagnetic", "kind_of_order_is_decided_in_this_method": true, "net_moment_μB_per_formula_unit": 0.0, "formation_energy_with_spin_orbit_eV_per_atom": -1.04, "band_gap_with_spin_orbit_eV": 0.0, "states_at_fermi_level_with_spin_orbit_per_eV_per_atom": 0.36, "dimensions_of_bonding": 3, "is_polar": false, "nearest_neighbours_Å": {"Pt–P": 2.31, "Mn–Pt": 2.83, "Pt–Pt": 2.83, "Y–P": 3.03}, "neighbours": {"Y": "6 P (2 at 3.03 and 4 at 3.09 Å) and 9 Pt at 3.08 to 3.37 Å [YP₆ trigonal prism]", "Mn": "12 Pt (4 at 2.83, 4 at 2.85 and 4 at 2.86 Å) [cuboctahedron]", "Pt1": "8 Pt (4 at 2.83 and 4 at 2.85 Å) and 4 Mn at 2.86 Å", "Pt2": "3 P at 2.31 Å and 5 Y (4 at 3.08 and 1 at 3.37 Å) [PtP₃ trigonal plane]", "Pt3 and Pt4": "2 P at 2.37 to 2.39 Å (116 to 117° apart), 2 Mn at 2.83 to 2.85 Å, 6 Pt at 2.83 to 2.86 Å and 2 Y at 3.14 to 3.17 Å", "P1": "4 Pt at 2.31 Å and 4 Y at 3.03 Å", "P2": "5 Pt (1 at 2.31, 2 at 2.37 and 2 at 2.39 Å) and 4 Y at 3.09 Å"}, "lowest_mixture_of_other_formulas": [{"formula": "YPt3P", "space_group": "P4mm", "share_of_atoms": 0.673, "formation_energy_eV_per_atom": -1.109, "structure_is_by_analogy": true}, {"formula": "MnPt", "space_group": "P4/mmm", "share_of_atoms": 0.154, "formation_energy_eV_per_atom": -0.76, "structure_is_from": "the Materials Project"}, {"formula": "PtP2", "space_group": "Pa-3", "share_of_atoms": 0.115, "formation_energy_eV_per_atom": -0.794, "structure_is_from": "the Materials Project"}, {"formula": "YPtP", "space_group": "P-6m2", "share_of_atoms": 0.058, "formation_energy_eV_per_atom": -1.518, "structure_is_from": "the Materials Project"}], "energy_above_that_mixture_meV_per_atom": -24}, "structure": {"cell": {"a": 4.05, "c": 26.644}, "sites": [["Y", "4e", 0, 0, 0.1653], ["Mn", "2a", 0, 0, 0], ["Pt", "2b", 0, 0, 0.5], ["Pt", "4e", 0, 0, 0.2919], ["Pt", "4f", 0, 0.5, 0.0739], ["Pt", "4f", 0, 0.5, 0.575], ["P", "2c", 0, 0.5, 0.25], ["P", "4e", 0, 0, 0.3786]], "relaxed_in": "r²SCAN", "before_relaxation": {"source": "a guess, made by putting other elements into another crystal's structure, and relaxing or resizing it with learned potentials", "space_group": "I-4m2", "cell": {"a": 4.054, "c": 26.54}, "sites": [["Y", "4e", 0, 0, 0.1652], ["Mn", "2a", 0, 0, 0], ["Pt", "2b", 0, 0, 0.5], ["Pt", "4e", 0, 0, 0.292], ["Pt", "4f", 0, 0.5, 0.074], ["Pt", "4f", 0, 0.5, 0.5749], ["P", "2c", 0, 0.5, 0.25], ["P", "4e", 0, 0, 0.3782]]}}, "notes_on_the_results": {"notes": ["Through its 6 P, Y shares faces with 2 Y, edges with 2 Y and 9 Pt, and corners with 8 Y (Y–P–Y 124 to 136°) and 10 Pt. Through its 3 P, Pt2 shares edges with 5 Y, and corners with 2 Y and 10 Pt (Pt–P–Pt 103 to 122°). Through their 2 P, Pt3 and Pt4 each share edges with 2 Y, and corners with 4 Y and 8 Pt (Pt–P–Pt 74 to 122°). That count leaves out Mn.", "The formation energy is relative to hcp Y (ferromagnetic in r²SCAN, unlike the real metal; the moments lower that metal by about 40 meV per Y atom), antiferromagnetic δ-Mn (lower in r²SCAN than its usual form), fcc Pt and black P (measured enthalpies usually start from red P or else from white P, which lies higher).", "The relaxed crystal is itself among the listed phases, one built by analogy with a form of Eu₂MnPt₇P₃."]}, "run_times": {"relaxation_and_ground_state": ["The learned potential PET-OMat, first guess at the structure, which DFT may not use (13 atoms): 7 s on 4 vCPUs (Intel Xeon).", "Our DFT code, r²SCAN single point, 2 runs (13 atoms, spin-polarised): 21 s (49 k-points) and 31 s (200 k-points, light settings) on 4 vCPUs (AMD EPYC).", "Our DFT code, r²SCAN single point, 6 runs (spin-polarised): from 11 s (13 atoms, 392 k-points) to 86 s (26 atoms, 196 k-points) on 16 vCPUs (AMD EPYC), summing to 3.4 min.", "Our DFT code, r²SCAN relaxation (13 atoms, 243 k-points, spin-polarised, 5 steps): 22 s on 16 vCPUs (AMD EPYC).", "Our DFT code, r²SCAN single point with band energies (26 atoms, 196 k-points, bands at 146 k-points, spin-polarised): 3.2 min on 16 vCPUs (AMD EPYC).", "Our DFT code, r²SCAN single point with density of states (26 atoms, 48 k-points, 384-point k-mesh for the density of states, spin-polarised): 72 s on 16 vCPUs (AMD EPYC).", "Our DFT code, r²SCAN+SOC single point with density of states (26 atoms, 48 k-points, 384-point k-mesh for the density of states): 2.9 min on 16 vCPUs (AMD EPYC).", "Together these used 3.0 vCPU-hours."]}}